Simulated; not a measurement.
{"formula": "Ca2MgO3", "space_group": "Immm", "property": "effective masses", "method": {"name": "r²SCAN without spin–orbit coupling or phonons, as the bare bands' conductivity masses, averaged over each edge's carriers at 300 K", "program": "The DFT code and BoltzTraP2 26.3.1", "known_error": "In our tests against HSE06 with spin–orbit coupling, r²SCAN's mean masses were 8% off for the electrons of 12 semiconductors and 13% off for the holes of nine, which were mostly too light."}, "notes": ["A carrier's mass is the harmonic mean over directions.", "The distance to the next band is the least at one k-point, among the states within 0.1 eV of the edge.", "Coordinates of k are in the reciprocal axes of the conventional cell.", "The remaining notes are on the crystal's structure and ground state.", "The gap in r²SCAN is typically 20 to 30% too narrow, by our tests."], "caution": "Some of these results are doubtful; see the notes after them.", "values": {"electron_mass_mₑ": 0.65, "electron_masses_by_direction_mₑ": {"along a": 0.44, "along c": 0.6, "along b": 1.5}, "electron_density_of_states_mass_mₑ": 0.74, "effective_density_of_conduction_states_at_300_K_per_cm3": 1.6e+19, "conduction_bottom_at": "zone-boundary point k = (0, 0, 1)", "distance_to_the_next_conduction_band_eV": 1.67, "hole_mass_mₑ": 1.6, "hole_masses_by_direction_mₑ": {"along b": 0.91, "along c": 2.3, "along a": 2.5}, "hole_density_of_states_mass_mₑ": 2.2, "effective_density_of_valence_states_at_300_K_per_cm3": 7.9e+19, "valence_top_at": "Γ", "distance_to_the_next_valence_band_eV": 0.0}, "structure": {"cell": {"a": 3.237, "b": 4.675, "c": 9.793}, "sites": [["Ca", "4i", 0, 0, 0.3343], ["Mg", "2a", 0, 0, 0], ["O", "2d", 0.5, 0, 0.5], ["O", "4j", 0.5, 0, 0.1514]], "relaxed_in": "r²SCAN", "starting_structure": "a calculated one from the Alexandria database"}, "ground_state": {"method": "r²SCAN", "program": "dft", "energy_above_hull_meV_per_atom": 94, "magnetic_order": "none"}, "notes_on_the_results": {"notes": ["HSE06 puts the conduction bottom at Γ, so the electrons' masses may differ from these."]}, "run_times": {"this_property": ["r²SCAN single point with band energies, 6 runs (6 atoms, 128 k-points): from 6 s (bands at 1 k-point) to 15 s (bands at 320 k-points) on 4 vCPUs (AMD EPYC), summing to 62 s.", "BoltzTraP2, band interpolation and Boltzmann transport (6 atoms, 4 bands, 607 irreducible k-points): 9 s on 4 vCPUs (Intel Xeon).", "Together these used 4.7 vCPU-minutes."]}}